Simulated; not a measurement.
{"formula": "PtAuZn2", "space_group": "Pmmm", "property": "Mössbauer parameters", "of": {"nucleus": "197Au"}, "method": {"name": "r²SCAN", "program": "dft", "known_error": "Those of linear gold(I) were 11 to 38% too small, and those of square-planar gold(III) up to 1.9 mm/s off, most of all where the measured one is near zero."}, "notes": ["Spin–orbit coupling is left out, which can move the gradients at and beside Pt and Au. In our tests it moved some heavy elements' by next to nothing, and Bi's in Bi₂Se₃ by over half.", "Where the asymmetry is near 1, the signs and Vzz's axis say little."], "values": {"sites": {"Au": {"isomer_shift_mm_per_s": null, "quadrupole_splitting_mm_per_s": -1.68, "Vzz_1e21_V_per_m2": -14.2, "asymmetry": 0.84, "Vzz_axis": "along c (towards a neighbouring Pt)"}}}, "structure": {"cell": {"a": 2.884, "b": 3.651, "c": 5.646}, "sites": [["Pt", "1a", 0, 0, 0], ["Au", "1c", 0, 0, 0.5], ["Zn", "2t", 0.5, 0.5, 0.2371]], "relaxed_in": "r²SCAN", "starting_structure": "a calculated one from the Alexandria database"}, "ground_state": {"method": "r²SCAN", "program": "dft", "energy_above_hull_meV_per_atom": 19, "magnetic_order": "none"}, "notes_on_the_results": {"notes": ["The parameters are for atoms at rest. Velocities are for the γ ray of 77.3 keV. The splitting has the sign of eQVzz, for the ground level's tabulated quadrupole moment Q of +547 mb (Stone, IAEA, INDC(NDS)-0833, 2021).", "At Au the isomer shift comes out as +1.83 mm/s.", "By Löwdin's projections in the DFT code, Au's d orbitals hold 9.75 electrons, and dxy + dx²−y² − (dxz + dyz)/2 − dz² is +0.04, with z along the axis of Vzz. These counts move charge from anions to cations, so they compare only between sites with like neighbours, and to about 0.03 electron. A positive imbalance makes Vzz more positive, but uneven p orbitals, which aren't counted, often outweigh it.", "The isomer shift is against a source in Pt, from the density at the nucleus by a straight line that is fitted to the measured shifts of 12 sites. It misses those by nearly a fifth of their range, so the shift isn't given as a value."]}, "run_times": {"this_property": ["r²SCAN single point with electric field gradients (4 atoms, 16,464 k-points): 2.4 min on 4 vCPUs (Intel Xeon).", "r²SCAN single point with electric field gradients on a coarser k-mesh as a check (4 atoms, 6,160 k-points): 50 s on 4 vCPUs (Intel Xeon).", "r²SCAN single point (4 atoms, 3,528 k-points): 33 s on 4 vCPUs (AMD EPYC).", "Together these used 15 vCPU-minutes."]}}